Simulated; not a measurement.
{"formula": "HfZrO4", "space_group": "I4_1md", "property": "Pockels effect", "method": {"name": "r²SCAN perturbation theory for χ⁽²⁾, the Raman tensors, the Born charges and the vibrations at Γ, in a clamped cell at 0 K and at low optical frequency", "program": "The DFT code, with our own scripts for combining those by Veithen, Gonze and Ghosez's formula", "known_error": "In our tests on ten bulk crystals with gaps over 1.5 eV in r²SCAN, a main entry was typically 16% from the measured one and 0.6 to 1.3 times it, but three or four times off against films of AlN and GaN, and other entries were rougher."}, "notes": ["r is in Voigt's notation, with x, y and z along a, b and c. Symmetry gives the entries that aren't listed, and all change sign in the inverted crystal.", "Each largest value is over all polarisations of the light and directions of the field. The field's sense, which isn't given, is the one that makes r positive, and its parts' signs follow that.", "A field E changes the refractive index n by −n³rE/2.", "The values leave out spin–orbit coupling.", "The remaining notes are on the crystal's structure and ground state.", "The gap in r²SCAN is typically 20 to 30% too narrow, by our tests."], "structure": {"cell": {"a": 7.178, "c": 10.43}, "sites": [["Hf", "8b", 0, 0.2498, 0], ["Zr", "8b", 0, 0.2502, 0.501], ["O", "4a", 0, 0, 0.1514], ["O", "4a", 0, 0, 0.4016], ["O", "4a", 0, 0, 0.6531], ["O", "4a", 0, 0, 0.9029], ["O", "16c", 0.2482, 0.2489, 0.8488]], "relaxed_in": "r²SCAN", "starting_structure": "a calculated one from the Alexandria database"}, "values": {"largest_r_pm_per_V": 0.03, "largest_n3r_pm_per_V": 0.34, "largest_n3r_over_the_permittivity_along_the_field_pm_per_V": 0.02, "of_the_largest_r": {"light_polarised": "at θ = 90° from z, at any φ", "field": "along c", "electrons_part_pm_per_V": 0.0, "ions_part_pm_per_V": 0.03, "clamped_permittivity_along_the_field": 17.4, "vibrations_that_give_most": [{"frequency_cm-1": 344, "part_pm_per_V": 0.02, "kinetic_energy": "82% on O and 14% on Zr"}, {"frequency_cm-1": 324, "part_pm_per_V": 0.01, "kinetic_energy": "81% on O and 13% on Zr"}]}, "r_pm_per_V": {"r13": 0.03, "r51": 0.01, "r33": -0.01}, "electrons_parts_pm_per_V": {"r13": 0.0, "r51": 0.0, "r33": 0.01}, "ions_parts_pm_per_V": {"r13": 0.03, "r51": 0.0, "r33": -0.02}, "refractive_indices_for_light_polarised": {"across c": 2.253, "along c": 2.133}}, "ground_state": {"method": "r²SCAN", "program": "dft", "energy_above_hull_meV_per_atom": 37, "magnetic_order": "none"}, "notes_on_the_results": {"notes": ["The electrons' response keeps r²SCAN's own gap, which is about 4.8 eV on its k-mesh, though a mesh can miss the band edges. The cell is clamped, as above its acoustic resonances, so the part that a piezoelectric strain adds is left out.", "The product n³r is largest for about the same light and field as r.", "The ratio of n³r to the clamped permittivity along the field is largest for about the same light and field as r."]}, "run_times": {"this_property": ["r²SCAN DFPT Raman tensors and χ⁽²⁾ with their ground state (24 atoms, 3×3×3 k-mesh, further k-points of its own for the field's response): 77 s on 16 vCPUs (Intel Xeon).", "r²SCAN DFPT Γ-point phonons, permittivity and Born charges with their ground state (24 atoms, 75 k-points, further k-points of its own for the field's response): 1.8 min on 16 vCPUs (AMD EPYC).", "Together these used 49 vCPU-minutes."]}}